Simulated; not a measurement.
{"formula": "Pd5Cu2Ga", "space_group": "Pbam", "property": "optical response and colour of a metal", "method": {"name": "r²SCAN", "program": "dft", "known_error": "In our tests on 21 metals, its reflectance near 633 nm missed the measured one by 4 percentage points in the median, but by 19 to 28 in copper, TiN and AuAl₂, and in an earlier test by 38 in VN."}, "notes": ["The spectrum is that of independent particles, without local fields or spin–orbit coupling. The free electrons' damping isn't calculated, but taken as 0.1 eV. The transitions between bands are smeared by 0.1 eV, and their lifetimes, which would smooth peaks and dips, are left out.", "A reflectance is a flat surface's at normal incidence, and the colour is that of its mirror reflection in daylight. They and ε are means over polarisations. The film is free-standing and has that mean ε, and the sunlight is AM1.5G. The sphere is far smaller than the wavelength, and a value for a range is a mean over photon energy.", "r²SCAN puts the filled d bands of Cu too high, so any transitions from them begin too low, in a true metal by some tenths of an eV.", "The lowest plasmon is taken as the first energy at which ε₁ rises through zero with an ε₂ under 2, or under 5 if that zero is sharp."], "structure": {"cell": {"a": 5.309, "b": 10.32, "c": 4.073}, "sites": [["Pd", "2a", 0, 0, 0], ["Pd", "4g", 0.0988, 0.2624, 0], ["Pd", "4h", 0.1796, 0.611, 0.5], ["Cu", "4h", 0.1709, 0.8656, 0.5], ["Ga", "2c", 0, 0.5, 0]], "relaxed_in": "r²SCAN", "starting_structure": "a calculated one from the Alexandria database"}, "values": {"unscreened_plasma_energy_of_free_electrons_eV": 4.4, "least_unscreened_plasma_energy_over_polarisations_eV": 4.0, "polarisation_of_plasmon_and_onset": "along a", "lowest_plasmon_eV": null, "interband_onset_eV": null, "reflectance_percent": {"450 nm": 55, "550 nm": 58, "633 nm": 62, "650 nm": 63}, "permittivity_at_633_nm": {"ε1": -8.1, "ε2": 17}, "interband_ε2": {"0.5 eV": 85, "0.75 eV": 75, "1 eV": 47, "1.25 eV": 33, "1.5 eV": 25, "2 eV": 17, "3 eV": 11, "5 eV": 5.5}, "plasmonic_quality_−ε1/ε2_at_633_nm": 0.46, "colour_CIELAB": {"L*": 81, "a*": 1, "b*": 4, "C*": 4}, "sunlight_absorbed_by_an_opaque_piece_percent": 34, "daylight_through_a_10_nm_film_percent": 27, "width_of_hyperbolic_range_eV": 0.0, "absorption_of_a_small_sphere_in_water_um2_per_um3": {"400 to 700 nm": 19, "700 to 1350 nm": 4.3}, "mean_interband_ε2_from_800_to_2500_nm": 52}, "ground_state": {"method": "r²SCAN", "program": "dft", "energy_above_hull_meV_per_atom": 5, "magnetic_order": "none"}, "notes_on_the_results": {"notes": ["The free electrons' plasma energy is 4.40 eV (5.0 along a, 4.2 along b and 4.0 along c). The plasmon is given for light polarised along a, where the crystal conducts best. That polarisation's ε₁ first rises through zero at 6.96 eV, but with an ε₂ of 3.5 that is too damped to count as a plasmon. With such a loss a zero counts only if its width is under a fifth of its energy, and this one's width is more than that energy. That polarisation has no plasmon up to 24 eV.", "For light polarised along a, the ε₂ of the transitions between bands is already over 1 at 0.3 eV, the lowest energy that is looked at, so no onset is given.", "At 633 nm, depending on the polarisation, it reflects 62% along a, 63% along b and 61% along c, a contrast of 2 points.", "The absorption of a small sphere of it in water has no strong, clear peak between 0.5 and 5 eV, but rises to 78 μm² per μm³ by 5 eV. The sphere's plasmon needs ε₁ near −3.5 and a small ε₂.", "From 6.96 eV to 7.16 eV, ε₁ is negative for one polarisation and positive for another, and that is the widest of several such stretches. But to count as hyperbolic it has to be larger in size than ε₂ in both, and no such range is 0.05 eV wide. Within that stretch it comes nearest at 7.03 eV, where ε is 0.04 + 3.5i along a, −0.04 + 3.6i along b and −0.01 + 3.6i along c."]}, "run_times": {"this_property": ["r²SCAN single point with independent-particle optics (16 atoms, 252 k-points, 126-point k-mesh for the optics, 264 bands, k·p interpolation between the k-points): 6.1 min on 4 vCPUs (Intel Xeon)."]}}